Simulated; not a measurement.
{"formula": "C6H10N3O6PZn", "space_group": "P-1", "property": "Seebeck coefficient against doping and temperature", "of": {"carriers": "holes"}, "method": {"name": "Boltzmann equation at a constant relaxation time, on HSE06's bands with spin–orbit coupling, as our own script fitted them to its levels and r²SCAN's", "program": "The DFT code and BoltzTraP2 26.3.1", "known_error": "In our only tests with gaps over 1 eV in r²SCAN, on three oxides and TiCoSb, whose gaps reach 2.2 eV, it fell short of all 14 measured coefficients, typically by a third."}, "notes": ["BoltzTraP2 interpolated the bands from 43 k-points that symmetry leaves distinct, and misses further points near the edges by about 3 meV.", "Each mass is that of one parabolic band with as many holes and the same conductivity or Seebeck coefficient.", "While one sign of carrier conducts, the coefficient depends on how the relaxation time changes with energy, and not on its length. The second set of values has scattering in proportion to the density of states, which in doped crystals missed measurements by more, nearly always falling short, and sometimes had the wrong sign.", "The highest power factor is sought among the dopings of 10¹⁷ to 10²¹ per cm³ that give the coefficient the carriers' own sign, and leave the Fermi level within 0.5 eV of the gap.", "Doping only moves the Fermi level in the static crystal's bands, which is crude at 10²¹ per cm³. Phonon drag and polarons are left out, and whether the crystal can be so doped or so heated isn't calculated.", "The remaining notes are on the crystal's structure and ground state.", "The gap in r²SCAN+rVV10 is typically 20 to 30% too narrow, by our tests."], "caution": "Some of these results are doubtful; see the notes after them.", "values": {"net_doping_per_cm3": [1e+18, 1e+19, 1e+20, 1e+21], "seebeck_coefficient_microvolt_per_K": {"300 K": [735, 536, 336, 122], "600 K": [754, 556, 357, 150], "900 K": [766, 568, 368, 162]}, "seebeck_coefficient_with_scattering_by_density_of_states_microvolt_per_K": {"300 K": [756, 557, 358, 146], "600 K": [770, 572, 373, 166], "900 K": [779, 580, 381, 175]}, "seebeck_coefficient_by_axis_microvolt_per_K": {"best conducting": {"300 K": [735, 536, 336, 122], "600 K": [753, 555, 355, 148], "900 K": [764, 566, 366, 160]}, "second": {"300 K": [738, 539, 340, 127], "600 K": [763, 565, 366, 161], "900 K": [775, 577, 378, 173]}, "third": {"300 K": [706, 507, 307, 94], "600 K": [743, 544, 345, 142], "900 K": [760, 561, 362, 158]}}, "conductivity_over_relaxation_time_1e18_per_ohm_m_s": {"300 K": [0.0013, 0.012, 0.12, 1.0], "600 K": [0.00076, 0.0075, 0.074, 0.64], "900 K": [0.00054, 0.0054, 0.053, 0.47]}, "conductivity_over_relaxation_time_by_axis_1e18_per_ohm_m_s": {"best conducting": {"300 K": [0.0031, 0.031, 0.3, 2.6], "600 K": [0.0019, 0.019, 0.18, 1.6], "900 K": [0.0013, 0.013, 0.13, 1.1]}, "second": {"300 K": [0.00057, 0.0057, 0.056, 0.48], "600 K": [0.00036, 0.0036, 0.035, 0.31], "900 K": [0.00027, 0.0027, 0.027, 0.24]}, "third": {"300 K": [9e-05, 0.0009, 0.0088, 0.064], "600 K": [4.7e-05, 0.00046, 0.0046, 0.037], "900 K": [3.2e-05, 0.00032, 0.0031, 0.027]}}, "fermi_level_below_the_valence_band_top_eV": {"300 K": [-0.19, -0.13, -0.07, 0.0], "600 K": [-0.41, -0.29, -0.17, -0.04], "900 K": [-0.63, -0.45, -0.27, -0.08]}, "conductivity_mass_in_electron_masses": {"300 K": [23, 23, 23, 27], "600 K": [37, 37, 38, 44], "900 K": [52, 52, 53, 60]}, "seebeck_mass_in_electron_masses": {"300 K": [6.5, 6.5, 6.3, 4.6], "600 K": [3.8, 3.8, 3.7, 3.0], "900 K": [2.8, 2.7, 2.7, 2.3]}, "highest_power_factor_over_relaxation_time_1e10_W_per_m_K2_s": {"300 K": 2.1, "600 K": 1.6, "900 K": 1.3}, "doping_at_that_power_factor_per_cm3": {"300 K": 4e+20, "600 K": 6e+20, "900 K": 7e+20}, "seebeck_coefficient_at_that_power_factor_microvolt_per_K": {"300 K": 202, "600 K": 203, "900 K": 202}, "gap_of_these_bands_eV": 5.99}, "structure": {"cell": {"a": 5.157, "b": 9.451, "c": 10.668, "alpha": 86.48, "beta": 84.1, "gamma": 76.11}, "sites": [["Zn", "2i", 0.2008, 0.1877, 0.4551], ["C", "2i", 0.0746, 0.529, 0.6587], ["C", "2i", 0.1852, 0.5198, 0.1765], ["C", "2i", 0.3078, 0.3902, 0.2328], ["C", "2i", 0.4253, 0.8554, 0.8476], ["C", "2i", 0.4228, 0.7069, 0.7975], ["C", "2i", 0.49, 0.1615, 0.0181], ["P", "2i", 0.2845, 0.8625, 0.3942], ["O", "2i", 0.0672, 0.7766, 0.4042], ["O", "2i", 0.1609, 0.024, 0.3609], ["O", "2i", 0.25, 0.1683, 1.002], ["O", "2i", 0.3263, 0.8284, 0.0676], ["O", "2i", 0.4313, 0.8432, 0.5127], ["O", "2i", 0.499, 0.8021, 0.2814], ["N", "2i", 0.0554, 0.4328, 0.7542], ["N", "2i", 0.1409, 0.3609, 0.3361], ["N", "2i", 0.1484, 0.9491, 0.8473], ["H", "2i", 0.0119, 0.9027, 0.9042], ["H", "2i", 0.0801, 0.9625, 0.7579], ["H", "2i", 0.1413, 0.0498, 0.8813], ["H", "2i", 0.1884, 0.334, 0.7608], ["H", "2i", 0.2426, 0.5173, 0.5878], ["H", "2i", 0.2493, 0.5841, 0.0979], ["H", "2i", 0.3029, 0.6517, 0.8656], ["H", "2i", 0.3209, 0.7296, 0.711], ["H", "2i", 0.4231, 0.8127, 0.1944], ["H", "2i", 0.4421, 0.0911, 0.214]], "relaxed_in": "r²SCAN+rVV10", "starting_structure": "a measured one from the Crystallography Open Database"}, "ground_state": {"method": "r²SCAN+rVV10", "program": "dft", "energy_above_hull_meV_per_atom": 120, "magnetic_order": "none"}, "notes_on_the_results": {"notes": ["The holes are so heavy that they may hop rather than move in bands, which the calculation assumes.", "The bands are r²SCAN's, corrected by a fit to HSE06's own levels at 37 k-points. Near the edges the fit misses a point that is left out of it by about 5 meV, on average.", "The bands have a gap of 5.99 eV, against a gap of 5.05 eV in r²SCAN with spin–orbit coupling.", "Within 0.3 eV of their top, the valence bands have maxima at the zone-boundary point k = (0, 0, 0.5) (one valley) and at a point near k = (0.22, −0.04, 0.31) (2 valleys, 0.11 eV lower). Here k is in the reciprocal axes of the conventional cell. Near the conduction band's bottom the fit misses one of HSE06's own levels by 68 meV. Valleys with a barrier of under 15 meV between them count as one.", "The values without an axis are for grains of all orientations side by side. In so low a symmetry the axes are the conductivity's principal ones, which are found anew at each doping and temperature. It can conduct under 5% as well along the third as it does at best, so the coefficient there is of little use."]}, "run_times": {"this_property": ["r²SCAN single point, 2 runs (54 atoms): 11 s (24 k-points) and 24 s (84 k-points) on 16 vCPUs (AMD EPYC).", "r²SCAN single point with band energies, 2 runs (54 atoms, 24 k-points): 12 s (bands at 14 k-points) and 29 s (bands at 81 k-points) on 16 vCPUs (AMD EPYC).", "r²SCAN+SOC single point with band energies, 4 runs (54 atoms, 24 k-points): from 23 s (bands at 4 k-points) to 1.9 min (bands at 43 k-points) on 16 vCPUs (Intel Xeon), summing to 4.0 min.", "Gaussian-process model of a hybrid's correction to the bands, 3 runs: 1 to 2 s each on 4 vCPUs (AMD EPYC), summing to 4 s.", "HSE06+SOC single point with band energies, 5 runs (54 atoms, 12 k-points, bands at 6 k-points, light settings): 1.9 to 3.4 min each on 32 vCPUs, summing to 14 min.", "BoltzTraP2, band interpolation and Boltzmann transport (54 atoms, 16 bands, 43 irreducible k-points): 5 s on 4 vCPUs (AMD EPYC).", "BoltzTraP2, band interpolation and search for valleys (54 atoms, 16 bands, 43 irreducible k-points): 2 s on 4 vCPUs (AMD EPYC).", "Together these used 8.9 vCPU-hours."]}}